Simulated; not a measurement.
{"formula": "Ra5AmO6", "space_group": "C2/m", "property": "relaxed structure and formation energy", "method": {"name": "r²SCAN", "program": "dft", "known_error": "On compounds of Pa to Cm in our tests, with or without rVV10, it missed over 50 measured formation enthalpies by 0.07 to 0.08 eV per atom and 147 volumes by 2.2% on average."}, "notes": ["DFT took every step of the relaxation. No distortion of lower symmetry was looked for, except any that an order of spins or orbitals brings, so the crystal may be unstable against one.", "The values with spin–orbit coupling rest on a further run, with no atom moved and the spins started along c. All the others leave it out. With Pa to Cm we haven't tested the coupling's effect on the formation energy against measurement, and it can differ much between functionals and between programs.", "The hull is built from a list of measured and predicted phases of these elements, in the same method. Most of those were relaxed by a learned potential and then loosely by DFT, which in a few left the potential's cell as it was.", "In our tests the cohesive energies of Th to Cm missed by up to 1 eV per atom.", "The density takes Am's mass number as 243.", "The states at the Fermi level are averaged over about 0.1 eV.", "A label such as Ra1 counts that element's sites, in the structure's order.", "The formation energy is relative to bcc Ra, distorted double hcp Am (antiferromagnetic in r²SCAN, unlike the real metal) and O₂ molecules.", "Our list of phases has no other structure of this formula, so none was compared.", "Nearly all the compounds of Am and Ra from which the hull is built are copies of like elements' compounds, so a missing competing phase is likelier than usual.", "A partly filled 5f shell has several states in r²SCAN, and a calculation can end in one that is up to 0.1 eV per atom above the lowest, with another gap and another ranking of the magnetic orders. In our tests, r²SCAN's volumes for metals with moments on americium ran from 4 to 15% too large. In our tests against measurement, r²SCAN bound trivalent americium too weakly, by about 0.8 eV for each Am atom, and tetravalent by 0.4. So it can make americium divalent where it really isn't.", "The moments on americium are the spins alone, without the orbital moment. In trivalent americium, the usual kind, the orbital moment cancels the spin, so americium may really have no moment.", "Radium and americium have no stable isotopes, so this crystal is radioactive.", "DFT can miss strong correlation in the 5f bands of americium, so the real states at the Fermi level may be quite different.", "Without a U, r²SCAN can turn an insulating oxide or halide with moments into a metal.", "r²SCAN can give a metal moments that are too large, or that the real one lacks, and can choose the wrong order."], "caution": "Some of these results are doubtful; see the notes after them.", "structure": {"cell": {"a": 6.872, "b": 11.932, "c": 6.828, "beta": 109.45}, "sites": [["Ra", "2a", 0, 0, 0], ["Ra", "4g", 0, 0.3369, 0], ["Ra", "4h", 0, 0.1673, 0.5], ["Am", "2d", 0, 0.5, 0.5], ["O", "4i", 0.2761, 0, 0.7403], ["O", "8j", 0.2246, 0.351, 0.7281]], "relaxed_in": "r²SCAN", "before_relaxation": {"source": "a guess, made by putting other elements into another crystal's structure, with its cell estimated from like compounds, by learned potentials and a fit to DFT's volumes", "space_group": "C2/m", "cell": {"a": 6.936, "b": 12.071, "c": 6.905, "beta": 109.21}, "sites": [["Ra", "2a", 0, 0, 0], ["Ra", "4g", 0, 0.3344, 0], ["Ra", "4h", 0, 0.1672, 0.5], ["Am", "2d", 0, 0.5, 0.5], ["O", "4i", 0.2786, 0, 0.7329], ["O", "8j", 0.2252, 0.351, 0.7271]]}}, "values": {"formation_energy_eV_per_atom": -2.535, "energy_above_hull_meV_per_atom": 41, "cohesive_energy_eV_per_atom": 4.76, "band_gap_eV": 0.0, "states_at_fermi_level_per_eV_per_atom": 0.42, "unenhanced_sommerfeld_coefficient_mJ_per_K2_per_mol_of_atoms": 1.0, "density_g_per_cm3": 9.24, "volume_Å3_per_atom": 22.0, "magnetic_order": "antiferromagnetic", "kind_of_order_is_decided_in_this_method": false, "net_moment_μB_per_formula_unit": 0.0, "formation_energy_with_spin_orbit_eV_per_atom": -2.542, "band_gap_with_spin_orbit_eV": 0.0, "states_at_fermi_level_with_spin_orbit_per_eV_per_atom": 0.59, "dimensions_of_bonding": 3, "is_polar": false, "nearest_neighbours_Å": {"Am–O": 2.52, "Ra–O": 2.74}, "neighbours": {"Ra1": "6 O (4 at 2.80 and 2 at 3.00 Å) [RaO₆ octahedron, angles 79 to 101°]", "Ra2": "6 O (2 at 2.74, 2 at 2.79 and 2 at 3.12 Å) [RaO₆ octahedron, uneven bonds, angles 81 to 95°]", "Ra3": "6 O (4 at 2.83 and 2 at 2.86 Å) [RaO₆ octahedron, angles 79 to 96°]", "Am": "6 O (4 at 2.52 and 2 at 2.60 Å) [AmO₆ octahedron]", "O1": "1 Am at 2.60 Å and 5 Ra (2 at 2.74, 2 at 2.86 and 1 at 3.00 Å)", "O2": "1 Am at 2.52 Å and 5 Ra at 2.79 to 3.12 Å"}, "shortest_distances_of_other_pairs_Å": {"Ra–Ra": 3.89, "Ra–Am": 3.93}, "lowest_mixture_of_other_formulas": [{"formula": "RaO", "space_group": "Fm-3m", "share_of_atoms": 0.833, "formation_energy_eV_per_atom": -2.527, "structure_is_by_analogy": true}, {"formula": "AmO", "space_group": "P6_3mc", "share_of_atoms": 0.167, "formation_energy_eV_per_atom": -2.827, "structure_is_by_analogy": true}], "energy_above_that_mixture_meV_per_atom": 41}, "notes_on_the_results": {"notes": ["Through their 6 O, Ra1 and Ra2 each share edges with 10 Ra and 2 Am, and corners with 4 Ra (Ra–O–Ra 169 to 172°) and 2 Am. Through its 6 O, Ra3 shares edges with 9 Ra and 3 Am, and corners with 6 Ra (Ra–O–Ra 169 to 172°). Through its 6 O, Am shares edges with 12 Ra, and corners with 6 Ra.", "The relaxed crystal is itself among the listed phases, one built by analogy with a form of Ba₅NdO₆.", "The magnetic order is undecided, since the lowest states are too close to rank with confidence.", "Spin–orbit coupling's change in the states at the Fermi level is so large that it may come from a sharp peak in the density of states, and is then unreliable."]}, "run_times": {"relaxation_and_ground_state": ["r²SCAN single point (12 atoms, 36 k-points, spin-polarised): 7.8 min on 4 vCPUs (Intel Xeon).", "r²SCAN single point, 14 runs (spin-polarised): from 23 s (12 atoms, 144 k-points, light settings) to 2.8 min (12 atoms, 392 k-points) on 16 vCPUs (Intel Xeon), summing to 14 min.", "r²SCAN relaxation (12 atoms, 135 k-points, spin-polarised, 7 steps): 6.2 min on 16 vCPUs (Intel Xeon).", "r²SCAN single point with band energies (24 atoms, 180 k-points, bands at 126 k-points, spin-polarised): 4.8 min on 16 vCPUs (Intel Xeon).", "r²SCAN single point with density of states (24 atoms, 40 k-points, 320-point k-mesh for the density of states, spin-polarised): 1.7 min on 16 vCPUs (Intel Xeon).", "r²SCAN+SOC single point with density of states (24 atoms, 40 k-points, 320-point k-mesh for the density of states): 39 min on 16 vCPUs (Intel Xeon).", "Together these used 18 vCPU-hours."]}}